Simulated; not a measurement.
{"formula": "HfPdCuAl", "space_group": "P-6m2", "property": "electric field gradients and quadrupole couplings", "method": {"name": "r²SCAN", "program": "our DFT code", "known_error": "In our tests on 74 crystals, 83 quadrupole couplings of various elements lay typically 10% from the measured ones, and within 25% four times in five, though small ones can be far off."}, "notes": ["The gradients are for atoms at rest. Vzz is the tensor's principal value of largest size. A coupling is the size of eQVzz/h, for the isotope's tabulated quadrupole moment Q (Stone, IAEA, INDC(NDS)-0833, 2021). A site's number counts its element's sites in the structure's order.", "Spin–orbit coupling is left out, which can move the gradients at and beside Hf. In our tests it moved some heavy elements' by next to nothing, and Bi's in Bi₂Se₃ by over half.", "The gradient at Pd is what is left of large parts that cancel. In our repeats of gradients over 0.3 × 10²¹ V/m² that passed our other checks, our DFT code's and VASP's sizes differed by over a quarter at 3 of 36 sites of Pd and 12 of 55 of Pt."], "caution": "Some of these results are doubtful; see the notes after them.", "values": {"sites": {"Hf1": {"Vzz_1e21_V_per_m2": -24.5, "asymmetry": 0.0, "isotope": "177Hf", "quadrupole_coupling_size_MHz": 1993, "highest_NQR_line_MHz": 427}, "Hf2": {"Vzz_1e21_V_per_m2": -7.32, "asymmetry": 0.0, "isotope": "177Hf", "quadrupole_coupling_size_MHz": 596, "highest_NQR_line_MHz": 128}, "Pd": {"Vzz_1e21_V_per_m2": -4.61, "asymmetry": 0.0, "isotope": "105Pd", "quadrupole_coupling_size_MHz": 73.6, "highest_NQR_line_MHz": 22.1}, "Cu": {"Vzz_1e21_V_per_m2": 0.58, "asymmetry": 0.0, "Vzz_axis": "along c (towards a neighbouring Cu)", "isotope": "63Cu", "quadrupole_coupling_size_MHz": 3.11, "highest_NQR_line_MHz": 1.56}, "Al": {"Vzz_1e21_V_per_m2": 3.67, "asymmetry": 0.0, "isotope": "27Al", "quadrupole_coupling_size_MHz": 13.0, "highest_NQR_line_MHz": 3.91}}}, "structure": {"cell": {"a": 4.228, "c": 8.251}, "sites": [["Hf", "1a", 0, 0, 0], ["Hf", "1d", "1/3", "2/3", 0.5], ["Pd", "2g", 0, 0, 0.3305], ["Cu", "2h", "1/3", "2/3", 0.1581], ["Al", "2i", "2/3", "1/3", 0.2309]], "relaxed_in": "r²SCAN", "starting_structure": "a calculated one from the Open Quantum Materials Database"}, "ground_state": {"method": "r²SCAN", "program": "our DFT code", "energy_above_hull_meV_per_atom": 22, "magnetic_order": "none"}, "notes_on_the_results": {"notes": ["By Löwdin's projections, Cu's d orbitals hold 9.66 electrons, and dxy + dx²−y² − (dxz + dyz)/2 − dz² is 0.00, with z along the axis of Vzz. These counts move charge from anions to cations, so they compare only between sites with like neighbours, and to about 0.03 electron. A positive imbalance makes Vzz more positive, but uneven p orbitals, which aren't counted, often outweigh it.", "At Hf1, Hf2, Pd and Al, a coarser mesh of k-points may change the gradient by up to a quarter, or by 0.04 × 10²¹ V/m² where it is small."]}, "run_times": {"this_property": ["Our DFT code, r²SCAN single point with electric field gradients (8 atoms, 3,610 k-points): 16 s on 16 vCPUs (AMD EPYC).", "Our DFT code, r²SCAN single point with electric field gradients (8 atoms, 1,800 k-points): 30 s on 4 vCPUs (AMD EPYC).", "Our DFT code, r²SCAN single point (8 atoms, 864 k-points): 41 s on 4 vCPUs (AMD EPYC).", "Together these used 9.0 vCPU-minutes."]}}